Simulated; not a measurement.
{"series": "Ions by the loss of X from AlBrX2, in the gas", "what_changes": "the ligand X", "about": "These values are gathered from the members' own records, and the series may have further members that aren't given here. A pair of members is compared in the methods that have both. The methods disagree on it if two put it in opposite orders, each by more than any stated margin, and it's otherwise too close to tell if one is within that margin. Signs are counted likewise. A percentage is null where the mean size is within the margin. Agreement between methods doesn't show that they're right.", "quantities": [{"quantity": "the threshold at 0 K of dissociative attachment, with the electron on what is lost, in eV", "methods_and_checks": ["A threshold is the least energy that an electron has to bring for the parts at rest, with no barrier or resonance calculated, and a negative one means that the step gives out energy. Single points in PySCF, in a triple-zeta basis with diffuse functions (quadruple zeta for CCSD(T)), on ωB97X-D3(BJ) structures, with a shared spin–orbit shift and, unless the value is vertical, zero-point energy. A member may never have been made. Each ion has the lowest form that any start reached. Other isomers weren't searched for, and may lie lower. Thresholds of attachment aren't checked against measurements."], "members": [{"member": "e⁻ + AlH2Br → AlHBr + H⁻ (X = H)", "ωB97M-V": 2.81, "PBE0-D3(BJ)": 2.73, "r²SCAN-D4": 2.67, "B2GP-PLYP-D3(BJ)": 2.93, "CCSD(T)": 2.83}, {"member": "e⁻ + AlMe2Br → AlMeBr + CH3⁻ (X = Me)", "ωB97M-V": 3.55, "PBE0-D3(BJ)": 3.44, "r²SCAN-D4": 3.36, "B2GP-PLYP-D3(BJ)": 3.48, "CCSD(T)": 3.47}, {"member": "e⁻ + AlF2Br → AlFBr + F⁻ (X = F)", "ωB97M-V": 3.26, "PBE0-D3(BJ)": 3.08, "r²SCAN-D4": 3.15, "B2GP-PLYP-D3(BJ)": 3.18, "CCSD(T)": 3.31}, {"member": "e⁻ + AlCl2Br → AlClBr + Cl⁻ (X = Cl)", "ωB97M-V": 1.39, "PBE0-D3(BJ)": 1.26, "r²SCAN-D4": 1.26, "B2GP-PLYP-D3(BJ)": 1.34, "CCSD(T)": 1.41}, {"member": "e⁻ + AlBrI2 → AlBrI + I⁻ (X = I)", "ωB97M-V": 0.41, "PBE0-D3(BJ)": 0.34, "r²SCAN-D4": 0.27, "B2GP-PLYP-D3(BJ)": 0.43, "CCSD(T)": 0.4}], "agreement": {"margin": 0.05, "all methods": {"on_each_member's_sign": {"agree": 5, "disagree": 0}, "on_each_pair's_order": {"agree": 10, "disagree": 0}}, "PBE0-D3(BJ) against ωB97M-V": {"on_each_member's_sign": {"agree": 5, "disagree": 0}, "on_each_pair's_order": {"agree": 10, "disagree": 0}, "mean_difference": -0.114, "mean_absolute_difference_as_percent_of_the_mean_size": 5.0, "mean_absolute_difference_in_changes_between_members_as_percent_of_their_mean_size": 3.3}, "r²SCAN-D4 against ωB97M-V": {"on_each_member's_sign": {"agree": 5, "disagree": 0}, "on_each_pair's_order": {"agree": 10, "disagree": 0}, "mean_difference": -0.142, "mean_absolute_difference_as_percent_of_the_mean_size": 6.2, "mean_absolute_difference_in_changes_between_members_as_percent_of_their_mean_size": 2.1}, "B2GP-PLYP-D3(BJ) against ωB97M-V": {"on_each_member's_sign": {"agree": 5, "disagree": 0}, "on_each_pair's_order": {"agree": 10, "disagree": 0}, "mean_difference": -0.012, "mean_absolute_difference_as_percent_of_the_mean_size": 3.0, "mean_absolute_difference_in_changes_between_members_as_percent_of_their_mean_size": 6.0}, "CCSD(T) against ωB97M-V": {"on_each_member's_sign": {"agree": 5, "disagree": 0}, "on_each_pair's_order": {"agree": 10, "disagree": 0}, "mean_difference": 0.0, "mean_absolute_difference_as_percent_of_the_mean_size": 1.6, "mean_absolute_difference_in_changes_between_members_as_percent_of_their_mean_size": 3.6}}}, {"quantity": "the threshold at 0 K of dissociative ionisation, in eV", "methods_and_checks": ["A threshold is the least energy that an electron has to bring for the parts at rest, with no barrier or resonance calculated, and a negative one means that the step gives out energy. Single points in PySCF, in a triple-zeta basis with diffuse functions (quadruple zeta for CCSD(T)), on ωB97X-D3(BJ) structures, with a shared spin–orbit shift and, unless the value is vertical, zero-point energy. A member may never have been made. Each ion has the lowest form that any start reached. Other isomers weren't searched for, and may lie lower. The check that follows covers only the members that are marked as within it. On 16 measured thresholds of dissociative ionisation (of halomethanes, three hydrides and three carbonyls), ωB97M-V is off by a mean of 0.25 eV (2.1%), which passes the limit of 3% that was set beforehand, as do its trends."], "members": [{"member": "e⁻ + AlH2Br → AlHBr⁺ + H + 2 e⁻ (X = H)", "ωB97M-V": 10.79, "PBE0-D3(BJ)": 10.73, "r²SCAN-D4": 10.81, "B2GP-PLYP-D3(BJ)": 10.72, "CCSD(T)": 10.85}, {"member": "e⁻ + AlMe2Br → AlMeBr⁺ + CH3 + 2 e⁻ (X = Me)", "ωB97M-V": 10.34, "PBE0-D3(BJ)": 10.29, "r²SCAN-D4": 10.19, "B2GP-PLYP-D3(BJ)": 10.24, "CCSD(T)": 10.38}, {"member": "e⁻ + AlF2Br → AlFBr⁺ + F + 2 e⁻ (X = F)", "ωB97M-V": 14.54, "PBE0-D3(BJ)": 14.45, "r²SCAN-D4": 14.61, "B2GP-PLYP-D3(BJ)": 14.55, "CCSD(T)": 14.66}, {"member": "e⁻ + AlCl2Br → AlClBr⁺ + Cl + 2 e⁻ (X = Cl)", "ωB97M-V": 12.58, "PBE0-D3(BJ)": 12.57, "r²SCAN-D4": 12.64, "B2GP-PLYP-D3(BJ)": 12.51, "CCSD(T)": 12.61}, {"member": "e⁻ + AlBrI2 → AlBrI⁺ + I + 2 e⁻ (X = I)", "ωB97M-V": 10.64, "PBE0-D3(BJ)": 10.76, "r²SCAN-D4": 10.75, "B2GP-PLYP-D3(BJ)": 10.66, "CCSD(T)": 10.67}], "agreement": {"margin": 0.05, "all methods": {"on_each_member's_sign": {"agree": 5, "disagree": 0}, "on_each_pair's_order": {"agree": 9, "disagree": 0, "too_close_to_tell": 1}}, "PBE0-D3(BJ) against ωB97M-V": {"on_each_member's_sign": {"agree": 5, "disagree": 0}, "on_each_pair's_order": {"agree": 9, "disagree": 0, "too_close_to_tell": 1}, "mean_difference": -0.018, "mean_absolute_difference_as_percent_of_the_mean_size": 0.6, "mean_absolute_difference_in_changes_between_members_as_percent_of_their_mean_size": 4.5}, "r²SCAN-D4 against ωB97M-V": {"on_each_member's_sign": {"agree": 5, "disagree": 0}, "on_each_pair's_order": {"agree": 10, "disagree": 0}, "mean_difference": 0.022, "mean_absolute_difference_as_percent_of_the_mean_size": 0.7, "mean_absolute_difference_in_changes_between_members_as_percent_of_their_mean_size": 5.5}, "B2GP-PLYP-D3(BJ) against ωB97M-V": {"on_each_member's_sign": {"agree": 5, "disagree": 0}, "on_each_pair's_order": {"agree": 10, "disagree": 0}, "mean_difference": -0.042, "mean_absolute_difference_as_percent_of_the_mean_size": 0.5, "mean_absolute_difference_in_changes_between_members_as_percent_of_their_mean_size": 3.1}, "CCSD(T) against ωB97M-V": {"on_each_member's_sign": {"agree": 5, "disagree": 0}, "on_each_pair's_order": {"agree": 10, "disagree": 0}, "mean_difference": 0.056, "mean_absolute_difference_as_percent_of_the_mean_size": 0.5, "mean_absolute_difference_in_changes_between_members_as_percent_of_their_mean_size": 2.0}}}, {"quantity": "the threshold at 0 K of dissociative attachment, with the electron on what remains, in eV", "methods_and_checks": ["A threshold is the least energy that an electron has to bring for the parts at rest, with no barrier or resonance calculated, and a negative one means that the step gives out energy. Single points in PySCF, in a triple-zeta basis with diffuse functions (quadruple zeta for CCSD(T)), on ωB97X-D3(BJ) structures, with a shared spin–orbit shift and, unless the value is vertical, zero-point energy. A member may never have been made. Each ion has the lowest form that any start reached. Other isomers weren't searched for, and may lie lower. Thresholds of attachment aren't checked against measurements."], "members": [{"member": "e⁻ + AlH2Br → AlHBr⁻ + H (X = H)", "ωB97M-V": 1.81, "PBE0-D3(BJ)": 1.7, "r²SCAN-D4": 1.84, "B2GP-PLYP-D3(BJ)": 1.84, "CCSD(T)": 1.81}, {"member": "e⁻ + AlMe2Br → AlMeBr⁻ + CH3 (X = Me)", "ωB97M-V": 1.9, "PBE0-D3(BJ)": 1.84, "r²SCAN-D4": 1.81, "B2GP-PLYP-D3(BJ)": 1.88, "CCSD(T)": 1.82}, {"member": "e⁻ + AlF2Br → AlFBr⁻ + F (X = F)", "ωB97M-V": 4.21, "PBE0-D3(BJ)": 4.12, "r²SCAN-D4": 4.38, "B2GP-PLYP-D3(BJ)": 4.34, "CCSD(T)": 4.35}, {"member": "e⁻ + AlCl2Br → AlClBr⁻ + Cl (X = Cl)", "ωB97M-V": 2.46, "PBE0-D3(BJ)": 2.47, "r²SCAN-D4": 2.66, "B2GP-PLYP-D3(BJ)": 2.52, "CCSD(T)": 2.5}, {"member": "e⁻ + AlBrI2 → AlBrI⁻ + I (X = I)", "ωB97M-V": 0.66, "PBE0-D3(BJ)": 0.84, "r²SCAN-D4": 0.94, "B2GP-PLYP-D3(BJ)": 0.87, "CCSD(T)": 0.76}], "agreement": {"margin": 0.05, "all methods": {"on_each_member's_sign": {"agree": 5, "disagree": 0}, "on_each_pair's_order": {"agree": 9, "disagree": 0, "too_close_to_tell": 1}}, "PBE0-D3(BJ) against ωB97M-V": {"on_each_member's_sign": {"agree": 5, "disagree": 0}, "on_each_pair's_order": {"agree": 10, "disagree": 0}, "mean_difference": -0.014, "mean_absolute_difference_as_percent_of_the_mean_size": 4.1, "mean_absolute_difference_in_changes_between_members_as_percent_of_their_mean_size": 8.8}, "r²SCAN-D4 against ωB97M-V": {"on_each_member's_sign": {"agree": 5, "disagree": 0}, "on_each_pair's_order": {"agree": 9, "disagree": 0, "too_close_to_tell": 1}, "mean_difference": 0.118, "mean_absolute_difference_as_percent_of_the_mean_size": 7.0, "mean_absolute_difference_in_changes_between_members_as_percent_of_their_mean_size": 11.7}, "B2GP-PLYP-D3(BJ) against ωB97M-V": {"on_each_member's_sign": {"agree": 5, "disagree": 0}, "on_each_pair's_order": {"agree": 9, "disagree": 0, "too_close_to_tell": 1}, "mean_difference": 0.082, "mean_absolute_difference_as_percent_of_the_mean_size": 4.1, "mean_absolute_difference_in_changes_between_members_as_percent_of_their_mean_size": 7.2}, "CCSD(T) against ωB97M-V": {"on_each_member's_sign": {"agree": 5, "disagree": 0}, "on_each_pair's_order": {"agree": 9, "disagree": 0, "too_close_to_tell": 1}, "mean_difference": 0.04, "mean_absolute_difference_as_percent_of_the_mean_size": 3.3, "mean_absolute_difference_in_changes_between_members_as_percent_of_their_mean_size": 7.0}}}]}